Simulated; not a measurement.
{"property": "binding of a point defect to a dislocation", "host": "Si", "host_structure": "diamond-cubic", "dislocation": "perfect screw dislocation", "burgers_vector": "1/2⟨110⟩, 3.85 Å long", "line": "⟨110⟩", "form": "glide set, reconstructed with a double period, which in r²SCAN lies 0.08 eV/Å above the lowest form found", "defect": "Ir in place of Si", "series": ["Substitutes for Si, and its vacancy, at the perfect screw dislocation (glide set) in Si, by defect", "Ir in place of Si at the dislocations of Si, by dislocation", "Substitutional Ir at the perfect screw dislocation (glide set) in diamond-cubic elements, by host"], "definition": "The defect's energy in the perfect crystal less that at its best place found at the core, each over the same cell without it, so that a positive value means attraction. The defect is defined by the atoms added and removed, and may take any shape. The main value has the Fermi level at the middle of each method's own gap, and on each side the charge that HSE06 makes stable there, among those found. The cores' own bands keep their filling.", "cell": "A periodic cell of 576 atoms, 15.4 Å long along the line, has two straight dislocations of opposite sign. Each lies 19 Å from the nearest other, and the cell was strained to cancel its mean stress, except along the line. They were begun undissociated, and the cell is too small for widely split partials. One dislocation takes the defect.", "method": "Plane-wave PAW DFT in our DFT code, at 0 K, with no vibrations or spin–orbit coupling. Every run has a cutoff of 330 eV (the middle of its fade, and below the program's default for many elements) and Gaussian smearing of 0.01 eV. r²SCAN relaxed the structures, at its own lattice. The values in HSE06 and a dielectric-dependent r²SCAN hybrid (8.5% exact exchange, which is 1/ε∞ in r²SCAN) are single points on those. Each supercell's energy follows our DFT code's search for lower electronic states, magnetic ones included. The reference is a perfect supercell of 576 atoms with the same length along the line. Forces are under 0.02 eV/Å, at the k-point (¼, ¼, ¼). Charged cells have Kumagai and Oba's correction, with r²SCAN's static permittivity (a mean of 11.7), and the two cells are aligned by the potential at the atoms farthest from the cores. A charge counts only where our own test finds its carriers bound to the defect, and not spread through the cell or along a core. A carrier that only a hybrid's own relaxation would trap is missed.", "search": "At the core the learned potential PET-MAD made 63 relaxations, from unlike sites and from random leaps. At each charge of the main search another learned potential relaxed 43 starts. DFT relaxed 15 structures: the lowest of those and some sites picked for their strain or bonding, and at other charges its own lowest and some with a bond opened, and some for their likeness to the crystal's best. The perfect crystal was searched likewise, with 3 in DFT.", "known_errors": "This kind of calculation missed its small check against measurements. In Si, r²SCAN binds neutral O 44% and neutral B 90% more strongly than measured, and neutral Au 53% more weakly, though measurements average over sites. A weaker check of sites, mostly against images of nitride alloys, passed with 9 of 10: in eight cases in GaN, AlN and diamond (four from one experiment) r²SCAN puts the solute on the observed side of the core, as its size alone would, and in GaN it picks the dislocation that gathers more Al, but not the one that gathers more Mg. Binding energies in other hosts, and the charge levels, are unchecked. In 15 repeats, a cell with 1.8 times the atoms changed r²SCAN's binding by 0.025 eV (3%) on average, and by up to 0.08 eV (20%) for a charged dopant in GaAs. In 5, a longer line changed it by 0.016 eV (1%) on average. In 29 random cases, two searches from different seeds, one twice as wide and neither with exchanges of atoms, gave main values within 0.05 eV in 25. For a vacancy and an interstitial in SiC they differed by 0.6 and 0.7 eV (19 and 66%). In 6 cases the energy at some charge differed by over 0.1 eV, so the other charges and the levels are less sure. On 67 bindings in 14 semiconductors, r²SCAN in VASP differed by 0.024 eV (2%) on average, and at most by 0.18 eV (43%), for Cu in InP. That leaves out five in which VASP ended in another spin state, and those in which it gave no value. In 58 tests of r²SCAN, PBEsol and RPBE on small cells, these settings gave forces within 0.5% of those at 600 eV with the default cores.", "charge": {"at_the_core": -1, "in_the_perfect_crystal": 1}, "binding_energy_eV": {"r²SCAN": 0.82, "HSE06": 0.98, "dielectric-dependent r²SCAN hybrid": 0.93}, "agreement": "All find attraction. They span 0.16 eV, or 18% of their mean size.", "by_charge": {"+1": {"r²SCAN at the core": "4 Si at 2.32–2.33 Å, 0.0 μB, and metastable, as freeing carriers to a band gains 0.10 eV", "r²SCAN in the perfect crystal": "4 Si at 2.32 Å, 0.0 μB"}, "0": {"r²SCAN at the core": "4 Si at 2.24–2.45 Å, 1.0 μB", "r²SCAN in the perfect crystal": "4 Si at 2.31–2.33 Å, 1.0 μB", "binding_eV": {"r²SCAN": 0.67, "HSE06": 0.71}}, "−1": {"r²SCAN at the core": "4 Si at 2.26–2.47 Å, 0.0 μB", "r²SCAN in the perfect crystal": "4 Si at 2.29–2.30 Å, 0.0 μB", "binding_eV": {"r²SCAN": 1.25, "HSE06": 1.36}}}, "charge_levels": {"about": "Transitions between the charges that count, in eV above the perfect crystal's valence edge, so with no shallow, hydrogen-like ones. HSE06 has only the charges that r²SCAN makes stable in or near its gap, at the core or in the crystal. The core's are given only within the window in which the clean core stays neutral, as judged by the clean array's bands and by opening a bond to trap two carriers.", "r²SCAN": {"crystal's_gap": 0.77, "in_the_perfect_crystal": {"+1/0": 0.45, "0/−1": 0.76}, "window": [0.21, 0.57], "at_the_core": "none found", "binding_eV_with_the_Fermi_level_at_the_window's_ends": [0.47, 1.06]}, "HSE06": {"crystal's_gap": 1.15, "in_the_perfect_crystal": {"+1/0": 0.61, "0/−1": 0.93}, "window": [0.22, 0.95], "at_the_core": {"0/−1": 0.27}, "binding_eV_with_the_Fermi_level_at_the_window's_ends": [0.32, 1.36]}}, "by_place": {"about": "r²SCAN's binding at each unlike place that it relaxed, with the charge 0 there and in the perfect crystal. It leaves out 2 where the defect didn't hold that charge or the other dislocation changed, which may be lower.", "columns": ["x from the core's middle (Å)", "y", "the clean site's volume (% over the crystal's)", "nearest atoms", "binding (eV)"], "rows": [[2.6, 2.6, 1.9, "4 Si at 2.24–2.45 Å", 0.67], [2.7, 2.6, 2.0, "4 Si at 2.25–2.45 Å", 0.63], [0.6, -2.6, 4.9, "4 Si at 2.30–2.36 Å", 0.58], [-3.9, 0.5, -3.7, "4 Si at 2.29–2.34 Å", 0.54], [-9.3, -9.8, 0.1, "4 Si at 2.31–2.33 Å", 0.07, "between the dislocations"]]}, "structures_in_r²SCAN": {"about": "Of the main states. Atoms are given in Å from the guest, with z along the line, and at the core y normal to {111}. The crystal's nearest neighbours are 2.36 Å apart. A Löwdin charge depends on its basis, and suits only a comparison of the two places.", "clean_core": {"period_ang": 7.7, "in_7.70_ang_of_line": {"rings_of_3_4_5_or_7_atoms": {"5": 4, "7": 8}, "atoms_without_their_four_usual_neighbours": {}}, "shortest_and_longest_bonds_ang": {"Si–Si": [2.29, 2.52]}, "least_and_greatest_bond_angle_deg": [92, 126]}, "at_the_core": {"ang_from_the_core's_middle": 0.8, "clean_site's_Voronoi_volume_percent_over_the_crystal's": 4.5, "clean_site's_neighbours": {"Si": 4}, "electron's_potential_energy_at_the_clean_site_over_the_far_atoms'_eV": -0.15, "nearest_atoms": "4 Si at 2.26–2.47 Å", "ang_off_its_site": 0.3, "host_atoms_that_moved_over_0.3_bonds": 0, "Lowdin_charge_e": 0.16, "moment_added_to_the_cell_muB": 0.0, "charge_correction_eV": 0.06, "atoms": ["Ir 0.00 0.00 0.00", "Si -1.13 1.13 -1.59", "Si 2.11 0.86 -0.32", "Si 0.09 -1.98 -1.20", "Si 0.26 0.19 2.45", "Si -3.20 0.27 -0.48", "Si 1.26 -2.93 0.73", "Si 0.15 -2.15 2.62", "Si 3.50 0.20 1.44", "Si -1.18 3.44 -1.20", "Si -3.24 -2.07 0.08", "Si 2.12 3.23 0.15", "Si -2.08 -2.87 -1.73", "Si 3.26 0.16 -2.38", "Si -2.09 -2.85 2.13", "Si 2.29 0.96 3.37", "Si -1.33 1.17 3.82", "Si 3.47 -2.16 1.11"]}, "in_the_perfect_crystal": {"nearest_atoms": "4 Si at 2.32 Å", "ang_off_its_site": 0.0, "host_atoms_that_moved_over_0.3_bonds": 0, "Lowdin_charge_e": 0.17, "moment_added_to_the_cell_muB": 0.0, "charge_correction_eV": 0.06, "atoms": ["Ir 0.00 0.00 0.00", "Si -2.19 -0.78 0.00", "Si 1.10 -0.78 1.89", "Si 1.10 -0.78 -1.90", "Si 0.00 2.32 0.00", "Si -1.12 3.13 1.93", "Si -3.32 0.01 1.93", "Si -1.12 3.13 -1.94", "Si 2.23 3.13 0.00", "Si -3.32 0.01 -1.94", "Si -0.01 0.01 3.84", "Si 3.34 0.01 -1.91", "Si 3.34 0.01 1.91", "Si -2.20 -3.15 0.00", "Si 1.10 -3.15 1.91", "Si -0.01 0.01 -3.85", "Si 1.10 -3.15 -1.91"]}}, "run_times": ["r²SCAN relaxation of the host alone in the dipole's cell, with a search for lower electronic states, in our DFT code (576 atoms): 301 s on 32 vCPUs (AMD EPYC).", "a search of a defect's sites and shapes, with the learned potential PET-MAD, 2 runs (576 atoms): 249 to 283 s each on 16 vCPUs (AMD EPYC, Intel Xeon).", "r²SCAN relaxation of the defect in the dipole's cell, with a search for lower electronic states, in our DFT code, 15 runs (576 atoms): 35 to 161 s each on one H100.", "relaxations with a learned potential, and not DFT, 6 runs (576 atoms): 3 to 12 s each on one shared H100.", "HSE06 single point of the defect in the dipole's cell, with a search for lower electronic states, in our DFT code, 3 runs (576 atoms): 55 to 59 s each on one H100.", "HSE06 single point of the host alone in the dipole's cell, with a search for lower electronic states, in our DFT code (576 atoms): 44 s on one H200.", "r²SCAN relaxation of carriers that the clean core traps, in the dipole's cell, with a search for lower electronic states, in our DFT code, 2 runs (576 atoms): 362 to 719 s each on 32 vCPUs (AMD EPYC).", "dielectric-dependent r²SCAN hybrid single point of the defect in the dipole's cell, with a search for lower electronic states, in our DFT code (576 atoms): 73 s on one H100.", "dielectric-dependent r²SCAN hybrid single point of the host alone in the dipole's cell, with a search for lower electronic states, in our DFT code (576 atoms): 59 s on one H200.", "r²SCAN relaxation of the host alone in the perfect supercell, with a search for lower electronic states, in our DFT code (576 atoms): 321 s on 32 vCPUs (AMD EPYC).", "r²SCAN relaxation of the defect in the perfect supercell, with a search for lower electronic states, in our DFT code, 3 runs (576 atoms): 34 to 64 s each on one H100.", "HSE06 single point of the defect in the perfect supercell, with a search for lower electronic states, in our DFT code, 3 runs (576 atoms): 54 to 69 s each on one H100.", "HSE06 single point of the host alone in the perfect supercell, with a search for lower electronic states, in our DFT code (576 atoms): 47 s on one H100.", "dielectric-dependent r²SCAN hybrid single point of the defect in the perfect supercell, with a search for lower electronic states, in our DFT code (576 atoms): 73 s on one H100.", "dielectric-dependent r²SCAN hybrid single point of the host alone in the perfect supercell, with a search for lower electronic states, in our DFT code (576 atoms): 56 s on one H200."]}